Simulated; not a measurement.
{"formula": "CsBF4", "space_group": "Pnma", "property": "Seebeck coefficient against doping and temperature", "of": {"carriers": "holes"}, "method": {"name": "Boltzmann equation at a constant relaxation time, on HSE06's bands with spin–orbit coupling, as our own script fitted them to its levels and r²SCAN's", "program": "The DFT code and BoltzTraP2 26.3.1", "known_error": "In our only tests with gaps over 1 eV in r²SCAN, on three oxides and TiCoSb, whose gaps reach 2.2 eV, it fell short of all 14 measured coefficients, typically by a third. Our checks add no k-points between the lines that a note describes, so a value can occasionally be off by several times what they show, above all where many bands cross near an edge, as in a supercell."}, "notes": ["Each mass is that of one parabolic band with as many holes and the same conductivity or Seebeck coefficient.", "The values without an axis are for grains of all orientations side by side.", "While one sign of carrier conducts, the coefficient depends on how the relaxation time changes with energy, and not on its length. The second set of values has scattering in proportion to the density of states, which in doped crystals missed measurements by more, nearly always falling short, and sometimes had the wrong sign.", "Doping only moves the Fermi level in the static crystal's bands, which is crude at 10²¹ per cm³. Phonon drag and polarons are left out, and whether the crystal can be so doped or so heated isn't calculated.", "The remaining notes are on the crystal's structure and ground state.", "The gap of a halide in r²SCAN is typically 25 to 35% too narrow, by our tests."], "caution": "Some of these results are doubtful; see the notes after them.", "structure": {"cell": {"a": 9.73, "b": 5.702, "c": 7.653}, "sites": [["Cs", "4c", 0.1967, 0.25, 0.1559], ["B", "4c", 0.0406, 0.25, 0.7047], ["F", "4c", 0.1237, 0.25, 0.556], ["F", "4c", 0.4013, 0.25, 0.8405], ["F", "8d", 0.0693, 0.0494, 0.806]], "relaxed_in": "r²SCAN", "starting_structure": "a measured one from the Crystallography Open Database"}, "values": {"net_doping_per_cm3": [1e+18, 1e+19, 1e+20, 1e+21], "seebeck_coefficient_microvolt_per_K": {"300 K": [812, 614, 415, 219], "600 K": [876, 678, 480, 281], "900 K": [908, 709, 511, 312]}, "seebeck_coefficient_with_scattering_by_density_of_states_microvolt_per_K": {"300 K": [769, 571, 373, 178], "600 K": [852, 654, 456, 258], "900 K": [900, 702, 503, 306]}, "seebeck_coefficient_by_axis_microvolt_per_K": {"a": {"300 K": [819, 621, 422, 225], "600 K": [882, 684, 486, 287], "900 K": [913, 714, 516, 318]}, "b": {"300 K": [807, 609, 410, 214], "600 K": [868, 669, 471, 272], "900 K": [899, 700, 502, 303]}, "c": {"300 K": [814, 615, 417, 221], "600 K": [885, 686, 488, 290], "900 K": [916, 718, 520, 321]}}, "conductivity_over_relaxation_time_1e18_per_ohm_m_s": {"300 K": [0.0011, 0.011, 0.11, 1.0], "600 K": [0.00056, 0.0056, 0.056, 0.53], "900 K": [0.00037, 0.0037, 0.037, 0.36]}, "conductivity_over_relaxation_time_by_axis_1e18_per_ohm_m_s": {"a": {"300 K": [0.00091, 0.0091, 0.091, 0.84], "600 K": [0.00047, 0.0047, 0.047, 0.45], "900 K": [0.00032, 0.0032, 0.032, 0.31]}, "b": {"300 K": [0.0016, 0.016, 0.16, 1.4], "600 K": [0.00076, 0.0076, 0.075, 0.71], "900 K": [0.00048, 0.0048, 0.048, 0.46]}, "c": {"300 K": [0.00087, 0.0087, 0.086, 0.78], "600 K": [0.00045, 0.0045, 0.044, 0.42], "900 K": [0.00031, 0.0031, 0.031, 0.3]}}, "fermi_level_below_the_valence_band_top_eV": {"300 K": [-0.2, -0.14, -0.08, -0.02], "600 K": [-0.45, -0.33, -0.22, -0.09], "900 K": [-0.72, -0.54, -0.37, -0.18]}, "conductivity_mass_in_electron_masses": {"300 K": [25, 25, 25, 28], "600 K": [50, 50, 51, 53], "900 K": [76, 76, 77, 79]}, "seebeck_mass_in_electron_masses": {"300 K": [12, 12, 12, 11], "600 K": [9.7, 9.7, 9.7, 9.4], "900 K": [8.2, 8.2, 8.2, 8.1]}, "highest_power_factor_over_relaxation_time_1e10_W_per_m_K2_s": {"300 K": 4.9, "600 K": 4.2, "900 K": 3.5}, "doping_at_that_power_factor_per_cm3": {"300 K": 1e+21, "600 K": 1e+21, "900 K": 1e+21}, "seebeck_coefficient_at_that_power_factor_microvolt_per_K": {"300 K": 219, "600 K": 281, "900 K": 312}, "gap_of_these_bands_eV": 10.03}, "ground_state": {"method": "r²SCAN", "program": "dft", "energy_above_hull_meV_per_atom": 0, "magnetic_order": "none"}, "notes_on_the_results": {"notes": ["The holes are so heavy that they may hop rather than move in bands, which the calculation assumes.", "The bands are r²SCAN's, corrected by a fit to HSE06's own levels at 36 k-points. Near the edges the fit misses a point that is left out of it by about 1 meV, on average.", "The bands have a gap of 10.03 eV, against a gap of 8.71 eV in r²SCAN with spin–orbit coupling.", "Within 0.3 eV of their top, the valence bands have maxima at a point near k = (0, 0.33, 0) (2 valleys), at the zone-boundary point k = (0, 0.5, 0) (one valley, 0.04 eV lower), at the zone-boundary point k = (0.5, 0.5, 0) (one valley, shared by 2 bands, 0.04 eV lower), at the zone-boundary point k = (0, 0, 0.5) (one valley, shared by 2 bands, 0.07 eV lower) and further off at other points. Here k is in the reciprocal axes of the conventional cell. Valleys with a barrier of under 15 meV between them count as one. Where two bands cross, the interpolation can make the crossing look like a valley.", "The sums count the calculated bands' states within 1.2 eV of the band edges, with BoltzTraP2's limit on the Fermi function's argument (fd._FD_XMAX) set to 60. For the second set, our script finds the mean squared velocity at each energy in bins of 0.005 meV, on up to eight randomly shifted k-meshes.", "BoltzTraP2 interpolated the bands from 219 k-points that symmetry leaves distinct, and misses further points near the edges by about 2 meV. The crystal's lattice planes lie up to 9.7 Å apart, so each k-point near a band edge was put on a line of 12 across the zone, at right angles to those planes. As a check, the sums were repeated with lines of half as many, and with a Fourier series that is smoother from one line to the next, each time with other random shifts. That changes the given tables of Seebeck coefficients and conductivities by 3% or less, with a coefficient's size taken as at least 86 μV/K and at most 500.", "The highest power factor is sought among the dopings of 10¹⁷ to 10²¹ per cm³ that give the coefficient the carriers' own sign, and leave the Fermi level within 0.5 eV of the gap. At 300, 600 and 900 K it is still rising at one of those limits.", "The remaining notes are on the crystal's structure and ground state.", "Learned potentials relaxed some other structures of this formula and put them higher, and DFT didn't calculate them, so one may still be lower."]}, "run_times": {"this_property": ["r²SCAN+SOC single point with band energies, 4 runs (24 atoms, 24 k-points): from 8 s (bands at 6 k-points) to 1.9 min (bands at 61 k-points) on 16 vCPUs, summing to 3.3 min.", "Gaussian-process model of a hybrid's correction to the bands, 3 runs: 2 s each on 4 vCPUs (AMD EPYC), summing to 6 s.", "HSE06+SOC single point with band energies, 3 runs (24 atoms, 12 k-points, light settings): from 1.8 min (bands at 9 k-points) to 2.0 min (bands at 12 k-points) on 32 vCPUs (Intel Xeon), summing to 5.9 min.", "r²SCAN+SOC single point with band energies, 2 runs (24 atoms, 24 k-points): 54 s (bands at 75 k-points) and 1.8 min (bands at 76 k-points) on 16 vCPUs (Intel Xeon).", "BoltzTraP2, band interpolation and Boltzmann transport, 3 runs (24 atoms, 26 bands): from 33 s (219 irreducible k-points) to 34 s (151 irreducible k-points) on 4 vCPUs (Intel Xeon), summing to 1.7 min.", "BoltzTraP2, band interpolation and search for valleys (24 atoms, 26 bands, 74 irreducible k-points): 2 s on 4 vCPUs (Intel Xeon).", "Together these used 4.9 vCPU-hours."]}}